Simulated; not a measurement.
{"step": "Al(CH3)ClI* → Al(CH3)I* + Cl*", "face": "D0₂₃-ZrAl₃(110)", "about": "Part of a network of reactions for the thermal atomic layer deposition of ZrAl3 on itself. The slab was cut from the crystal at rev-vdW-DF2's lattice (a = 4.007, c = 17.296 Å), and is 8.6 Å thick, with its lowest 57% of atoms held and Al outermost. In rev-vdW-DF2 it had the lowest surface energy of 26 endings of 5 low-index faces that aren't polar, each in its smallest cell, at chemical potentials midway between those of the film's equilibria with its two neighbouring solids. In rev-vdW-DF2's tests of this slab with Cl, CO and an adatom, a finer k-mesh than the energies' moved an energy of adsorption by up to 0.03 eV (1.9%), a wider cell (where the site was the same) by 0.01 eV (0.7%), and more held layers by 0.05 eV (3.6%), where the percentages are of those energies' mean size. The film is taken to be this form of the crystal, though it may grow in another, or be amorphous.", "method": "Plane-wave PAW DFT in our DFT code. rev-vdW-DF2 made the structures and vibrations, from starts that learned potentials proposed, and r²SCAN+rVV10, optB88-vdW and RPBE are single points on those structures. optB88-vdW is close kin to rev-vdW-DF2, so their agreement shows little, and RPBE has no dispersion, so it binds large fragments too weakly. A star marks what is adsorbed. Each fragment is alone in its cell on a clean face, where a film that grows is crowded and rough. Energies are electronic, with no zero-point energy unless they say so. The slab is Al66Zr18, with its lowest 48 atoms held, in a cell of 1.47 nm² by 25 Å, with a dipole correction. Its k-mesh is 2×2 shifted for structures and 3×3 shifted for energies, which are extrapolated from a Gaussian smearing of 0.2 eV. Each energy had a search for lower electronic states. rev-vdW-DF2's also tested for a magnet, and the other methods have spin only where it found one. Wavenumbers are with the slab held still, so by the reduced mass the stretch of a bond to one of its atoms is too low, by up to about half where that atom is much the lighter. Reactants and products are each at their lowest found, and apart, from runs that aren't among those timed here. Free molecules and solids were relaxed in rev-vdW-DF2 too, in cells and meshes of their own, and each method has one cutoff for them and the slab. Atoms count as bonded within 1.22 times the sum of their covalent radii plus 0.1 Å, and hollows of different stacking aren't told apart.", "search": "The learned potential PET-MAD began 18 scans and 40 guesses with the bonds half made, and refined the lowest, which it also tried at 24 other places. Another learned potential climbed from 32 copies of the lowest tops. DFT tried 3 of the lowest paths, and a lower one may exist. Moves between sites and conformers are taken to be faster than the step. One calculator jumped between all these structures, which is the likely cause of any warning on its trajectory's energy.", "known_errors": ["Against 15 barriers of small molecules on Ru, Rh, Ir and NiAl, derived from measurements (three are those of functionals that match molecular beams, one of them RPBE), the mean absolute error was 0.41 eV (46% of the mean size) in rev-vdW-DF2, 0.50 (55%) in r²SCAN+rVV10, 0.35 (39%) in optB88-vdW and 0.16 (18%) in RPBE. On average rev-vdW-DF2 put the 7 from the gas 0.56 eV (77%) too low, the 5 splittings on the surface 0.29 eV (31%) too low and the 3 recombinations 0.28 eV (22%) too high. In rev-vdW-DF2, 29 differences between them of over 0.2 eV (0.87 on average) were 58% off, and 86% had the right sign. So rev-vdW-DF2 missed our pass mark (0.2 eV and 25%, with differences under 50% off and 85% right in sign). RPBE met it. Trends between faces are barely tested. No measured case had a halogen, a precursor or a large ligand, or was on Mo or a silicide.", "In all 26 whole reactions that were checked against tabulated enthalpies (of metal halides, carbonyls and RuO₄), all four methods put the way from the gaseous precursor to the film too far uphill, by a mean 1.6 to 1.9 eV a molecule (47% to 57% of the mean size). Their spread doesn't show this error, and how it's shared among the steps is unknown.", "A random 162 steps were searched again on PET-MAD alone, about three times as hard and from another seed. In rev-vdW-DF2 its top was over 0.1 eV lower (about 14% of a typical barrier) in 24, and that much higher in 11. Only 10 of the lower ones were converged saddles that lead to the products, and those were at most 0.5 eV lower.", "As a test of the program alone, VASP made r²SCAN+rVV10 single points on the same structures for 1099 steps of smaller fragments without spin. Its barriers differed from our DFT code's by a mean 0.004 eV (0.6% of their mean size), and by at most 0.03."], "outcome": "The top is a saddle that was converged on DFT's forces, with a negative curvature along its mode. DFT relaxations from its two sides gave the structures before and after it. Those could stop at 0.05 eV/Å, so either may be a shelf and no true minimum.", "top_above_the_reactants_eV": {"rev-vdW-DF2": 0.11, "r²SCAN+rVV10": 0.15, "optB88-vdW": 0.11, "RPBE": 0.09, "range": "0.06 eV, 52% of their mean size (0.04 eV without RPBE)"}, "top_above_the_free_molecule_eV": {"rev-vdW-DF2": -1.9, "r²SCAN+rVV10": -1.97, "optB88-vdW": -1.88, "RPBE": -1.03, "range": "0.94 eV, 55% of their mean size (0.09 eV without RPBE)", "signs": "agree"}, "reaction_energy_eV": {"rev-vdW-DF2": -0.04, "r²SCAN+rVV10": -0.02, "optB88-vdW": -0.01, "RPBE": -0.1, "range": "0.09 eV, of values near zero (0.03 eV without RPBE)", "signs": "too near zero to tell"}, "rates": {"about": "By transition-state theory, at kT/h over the highest in free energy of the top and the two sides, with no tunnelling, diffusion or count of equivalent paths. Where two fragments meet, a constant is per site, and is to be multiplied by both coverages. The adsorbate's atoms vibrate harmonically on a rigid slab, with imaginary modes and those under 50 cm⁻¹ raised to that, which understates the entropy of what is loosely bound.", "°C": [200, 300, 400], "forward": {"rev-vdW-DF2_zero_point_change_to_the_top_eV": -0.01, "rev-vdW-DF2_prefactor_over_the_top_at_300_°C_per_s": "6.3e+12", "log10_rate_constant_per_s": {"rev-vdW-DF2": [11.7, 11.9, 12.1], "r²SCAN+rVV10": [11.3, 11.6, 11.8], "optB88-vdW": [11.7, 11.9, 12.0], "RPBE": [11.9, 12.1, 12.2], "range": [0.6, 0.5, 0.4], "range_without_RPBE": [0.4, 0.3, 0.3]}}, "backward": {"rev-vdW-DF2_zero_point_change_to_the_top_eV": -0.01, "rev-vdW-DF2_prefactor_over_the_top_at_300_°C_per_s": "5.3e+12", "log10_rate_constant_per_s": {"rev-vdW-DF2": [11.2, 11.4, 11.6], "r²SCAN+rVV10": [11.0, 11.3, 11.6], "optB88-vdW": [11.5, 11.7, 11.9], "RPBE": [10.8, 11.1, 11.4], "range": [0.7, 0.6, 0.5], "range_without_RPBE": [0.5, 0.4, 0.3]}}, "from_the_gas": {"about": "Of an ideal gas that is trapped at every collision, and then either leaves or takes this step, on 15 sites a nm².", "collisions_per_site_and_s_at_10_Pa": [5600.0, 5100.0, 4700.0], "log10_chance_per_collision": {"rev-vdW-DF2": [0.0, 0.0, 0.0], "r²SCAN+rVV10": [0.0, 0.0, 0.0], "optB88-vdW": [0.0, 0.0, 0.0], "RPBE": [0.0, 0.0, 0.0], "range": [0.0, 0.0, 0.0], "range_without_RPBE": [0.0, 0.0, 0.0]}}}, "in_rev-vdW-DF2": {"apart": {"Al(CH3)ClI*": "Al to 4 Al and 1 Zr; Cl to 1 Al; I to 1 Al", "Al(CH3)I*": "Al to 4 Al and 1 Zr; I to 1 Al", "Cl*": "Cl to 2 Al"}, "along_the_path": {"before": {"eV_against_the_top_on_the_structures_mesh": -0.11, "parting_Al1–Cl6_Å": 2.44, "bonded": "Al to 4 Al and 1 Zr; Cl to 1 Al; I to 1 Al"}, "top": {"eV_against_the_top_on_the_structures_mesh": 0.0, "parting_Al1–Cl6_Å": 3.21, "bonded": "Al to 4 Al and 1 Zr; Cl to 1 Al; I to 1 Al"}, "after": {"eV_against_the_top_on_the_structures_mesh": -0.17, "parting_Al1–Cl6_Å": 3.98, "bonded": "Al to 4 Al and 1 Zr; Cl to 2 Al; I to 1 Al"}}, "at_the_top": {"bonds_to_the_slab_Å": {"Al1–Zr(s)": [2.82], "Al1–Al(s)": [2.92, 3.0, 3.04, 3.07], "Cl6–Al(s)": [2.22], "I7–Al(s)": [2.75]}, "own_bonds_Å": {"Al1–C2": 1.98, "C2–H3": 1.1, "C2–H4": 1.1, "C2–H5": 1.1, "Al1–I7": 2.79}, "bader_charge_e": -1.23, "bader_charges_e": {"Al1": 1.03, "C2": -0.72, "H3": -0.01, "H4": 0.02, "H5": 0.01, "Cl6": -0.83, "I7": -0.72}, "work_function_eV": {"clean": 4.21, "with_it": 4.58}, "d_band_centre_of_the_bonded_atoms_when_clean_eV": 1.24, "largest_move_of_a_slab_atom_Å": 0.17, "wavenumbers_cm-1": "49i 25 31 49 64 72 89 130 154 176 220 270 599 619 653 1160 1388 1391 2923 3001 3011", "structure_Å": "Al1 0.00 0.00 1.35; C2 0.56 1.09 2.90; H3 0.95 2.07 2.60; H4 -0.30 1.25 3.57; H5 1.34 0.56 3.47; Cl6 -3.08 -0.02 2.26; I7 0.08 -2.51 2.56; Zr(s) -0.29 0.00 -1.46; Al(s) -0.81 2.53 -0.04; Al(s) -2.73 0.51 0.13; Al(s) 2.34 -0.55 -0.33; Al(s) 0.26 -2.66 -0.18"}}, "notes": ["No barrier was sought between the gas and its adsorbed state."], "run_times": ["a search for a fragment's poses with the learned potential PET-MAD (91 atoms): 874 s on 16 vCPUs (Intel Xeon).", "a search for a step's saddles with the learned potential PET-MAD (91 atoms): 870 s on 16 vCPUs (AMD EPYC).", "rev-vdW-DF2 search for a saddle and its ends in our DFT code, with the learned potential PET-MAD choosing the steps, 2 runs (91 atoms): 238 to 493 s each on 16 vCPUs (AMD EPYC).", "rev-vdW-DF2 relaxation of a slab in our DFT code (84 atoms): 34 s on 16 vCPUs (Intel Xeon).", "rev-vdW-DF2 single point on a slab in our DFT code, with a search for lower electronic states, 3 runs (84 to 91 atoms): 63 to 887 s each on 16 vCPUs (AMD EPYC, Intel Xeon).", "r²SCAN+rVV10 single point on a slab in our DFT code, with a search for lower electronic states, 2 runs (84 to 91 atoms): 99 to 135 s each on 16 vCPUs (AMD EPYC).", "optB88-vdW single point on a slab in our DFT code, with a search for lower electronic states, 2 runs (84 to 91 atoms): 40 to 56 s each on 16 vCPUs (AMD EPYC).", "RPBE single point on a slab in our DFT code, with a search for lower electronic states, 2 runs (84 to 91 atoms): 31 to 56 s each on 16 vCPUs (AMD EPYC, Intel Xeon).", "searches for saddles and their ends with a learned potential, and not DFT (91 atoms): 21 s on one shared H100.", "rev-vdW-DF2 force constants of an adsorbate by finite differences in our DFT code, 2 runs (91 atoms): 228 to 708 s each on 16 vCPUs (AMD EPYC, Intel Xeon)."]}